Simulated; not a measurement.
{"formula": "RbZn2(BO3)Cl2", "space_group": "R32", "property": "point defect", "of": {"defect": "Cl vacancy"}, "method": {"name": "DD-RSH-CAM supercell at one k-point, with the atoms held where r²SCAN left them after a search in PBEsol, and corrected for its size", "program": "VASP 6.6.1, with our DFT code for the band gap and the permittivities, and pydefect 0.10.1 for the correction", "known_error": "Seven anion vacancies' levels were 0.2 eV from measured ones on average."}, "notes": ["Charges from +1 to −1 were calculated, in a supercell of 54 atoms whose images lie 9.9 Å apart. There, at one mean-value k-point, away from Γ, VASP relaxed five defect structures with PBEsol, and then, with r²SCAN, the best at each charge that the defect held. A relaxation stops, often at its first step in the second functional, once it is predicted to gain under 4 meV more in the first or 8 meV in the second, and that gain is counted. One that runs out of steps may have up to 50 meV left. The size correction (after Kumagai and Oba) uses a static permittivity of 4.5 to 5.2 by axis.", "In our tests on nine oxides of Zn, Cd or main-group metals, DD-RSH-CAM's gap was always wider than the measured one, by 0.7 eV on average. So this gap may be too wide, and levels may lie nearer one edge or both than is given.", "The remaining notes are on the crystal's structure and ground state.", "The gap in r²SCAN is typically 20 to 30% too narrow, by our tests."], "structure": {"cell": {"a": 4.972, "c": 27.379}, "sites": [["Rb", "3a", 0, 0, 0], ["Zn", "6c", 0, 0, 0.1926], ["B", "3b", 0, 0, 0.5], ["O", "9e", 0.7236, 0, 0.5], ["Cl", "6c", 0, 0, 0.275]], "relaxed_in": "r²SCAN", "starting_structure": "a calculated one from the Open Quantum Materials Database"}, "values": {"host_band_gap_eV": 8.71, "stable_charges": [1, 0, -1], "transition_levels": [{"charges": "+1/0", "above_valence_band_eV": 6.39, "below_conduction_band_eV": 2.33}, {"charges": "0/-1", "above_valence_band_eV": 7.11, "below_conduction_band_eV": 1.61}]}, "ground_state": {"method": "r²SCAN", "program": "our DFT code", "energy_above_hull_meV_per_atom": 0, "magnetic_order": "none"}, "notes_on_the_results": {"notes": ["VASP then ran DD-RSH-CAM on three of the defect's structures and on the perfect cell, with the atoms held. Those are the states that were stable in r²SCAN or might become so, and the hybrid hasn't tested any other charge. The valence-band top is the perfect cell's highest level, moved by r²SCAN's step from its k-point to the true top, and the gap of 8.7 eV is DD-RSH-CAM's by our DFT code. DD-RSH-CAM's share of exact exchange falls from 100% at short range to 42% at long range, which is the inverse of the crystal's electronic permittivity, and is half way between at 0.4 Å.", "As the Fermi level rises through the gap, the defect's charge goes from +1 to 0, then −1. (+1/0) lies 6.39 eV above the valence-band top and 2.33 eV below the conduction-band bottom. (0/−1) lies 7.11 eV above the valence-band top and 1.61 eV below the conduction-band bottom.", "Counting from the valence-band top, the study from r²SCAN's energies, in HSE06's gap of 5.6 eV, has (+1/0) at 3.99 eV; (0/−1) at 4.60 eV. That puts (+1/0) 1.61 eV and (0/−1) 1.00 eV below HSE06's conduction-band bottom.", "At a charge of +1, its nearest Zn (at first 2.26 Å away) moves about 0.65 Å outwards. At a charge of 0, with one unpaired electron and 64% of the atoms' spin on one Zn, its nearest Zn (at first 2.26 Å away) moves about 0.3 Å inwards. At a charge of −1, its nearest Zn (at first 2.26 Å away) moves about 0.75 Å inwards."]}, "run_times": {"this_property": ["Our DFT code, r²SCAN DFPT permittivity and Born charges with their ground state (9 atoms, 49 k-points, further k-points of its own for the field's response): 37 s on 4 vCPUs (AMD EPYC).", "Our DFT code, RPA@r²SCAN dielectric matrix at one q-point with its ground state (9 atoms, 4 k-points, 815 empty bands, 150 eV screening cutoff): 6 s on 16 vCPUs (AMD EPYC).", "Our DFT code, DD-RSH-CAM single point (9 atoms, 32 k-points): 11 s on 16 vCPUs (AMD EPYC).", "Our DFT code, DD-RSH-CAM's screened stand-in single point with band energies (9 atoms, 32 k-points, bands at 1 k-point): 35 s on 16 vCPUs (Intel Xeon).", "Our DFT code, r²SCAN single point (9 atoms, 49 k-points): 8 s on 4 vCPUs (AMD EPYC).", "Our DFT code, HSE06 single point with band energies (9 atoms, 32 k-points, bands at 1 k-point): 23 s on 16 vCPUs (AMD EPYC).", "Our DFT code, r²SCAN single point with band energies (9 atoms, 108 k-points, bands at 4 k-points): 10 s on 4 vCPUs (AMD EPYC).", "Our DFT code, r²SCAN DFPT Γ-point phonons, permittivity and Born charges with their ground state (9 atoms, 49 k-points, further k-points of its own for the field's response): 23 s on 16 vCPUs (AMD EPYC).", "pydefect, finite-size charge corrections, 6 runs: 2 to 4 s each on 4 vCPUs, summing to 16 s.", "Its runs, timed or not, include those on the perfect crystal, and the semilocal search for the defect's structures."]}}